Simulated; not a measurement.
{"formula": "Ba3Sr3As2P4", "space_group": "P-62m", "property": "orbital make-up of the electronic states", "method": {"name": "r²SCAN+rVV10, with Löwdin's projections of the states", "program": "our DFT code", "known_error": "In our tests on 61 crystals, our DFT code and VASP agreed within 0.05 eV on a centre and 1 point on a share nine times in ten, but another choice of orbitals often changes a share by 10 to 60% of itself, and typically moves a centre by 0.1 eV, or by 0.3 for an early metal's d and 0.7 for a metal's p."}, "notes": ["Our DFT code projects the states on free atoms' orbitals, made orthogonal by Löwdin's method, and our own script averages over energy, so counts and shares are approximate.", "A shell's centre is the mean energy of the middle 80% of its filled states, over all its element's atoms, and its marks are the means around their 10% and 90% points. Its count includes its share of the bonds, so a formally empty shell has one too.", "Energies are from the valence-band top, and states are counted down to −17 eV. A shell may have gaps between its marks, so its centre is a mean and needn't be a level. Weight in a distant band can pull a mark far out, and the centre too.", "The shares of the highest filled and the lowest empty state are means over any states that are degenerate with them. Those within 0.3 eV can differ, since a flatter band nearby can outweigh that state.", "The rest of the states lies in shells that aren't named, such as most elements' outer s, or in no orbital, as between the atoms. Most metals' empty p shells aren't projected on, so their neighbours' counts and shares take in part of that weight.", "The empty d shells of Ba and Sr are projected on for the shares, and not for the counts.", "The d shells of Ba and Sr are wide enough to take in part of the neighbours' states, so their weight in the filled states can be too high.", "These states are calculated without spin–orbit coupling, which would split Ba 5p."], "caution": "The crystal's structure or ground state is in some doubt; see the notes after the results.", "structure": {"cell": {"a": 8.446, "c": 6.173}, "sites": [["Ba", "3f", 0.3123, 0, 0], ["Sr", "3g", 0.6407, 0, 0.5], ["As", "2e", 0, 0, 0.3035], ["P", "4h", "1/3", "2/3", 0.1918]], "relaxed_in": "r²SCAN+rVV10", "starting_structure": "a calculated one from the Open Quantum Materials Database"}, "values": {"filled_shells": {"Ba 5p": {"electrons_per_atom": 6.0, "centre_eV": -12.9, "lower_mark_eV": -13.3, "upper_mark_eV": -11.4}, "As 4s": {"electrons_per_atom": 1.7, "centre_eV": -9.79, "lower_mark_eV": -12.1, "upper_mark_eV": -7.5}, "As 4p": {"electrons_per_atom": 4.5, "centre_eV": -1.77, "lower_mark_eV": -4.5, "upper_mark_eV": -0.3}, "P 3p": {"electrons_per_atom": 4.5, "centre_eV": -1.82, "lower_mark_eV": -4.5, "upper_mark_eV": -0.5}}, "shares_within_0.3_eV_of_the_valence_band_top_percent": {"As 4p": 47, "P 3p": 26, "Sr 4d": 14, "Ba 5d": 9, "the rest": 4}, "shares_within_0.3_eV_of_the_conduction_band_bottom_percent": {"Sr 4d": 33, "P 3p": 32, "Ba 5d": 2, "As 4s": 1, "As 4p": 1, "the rest": 30}, "shares_of_the_highest_filled_state_percent": {"As 4p": 46, "P 3p": 32, "Sr 4d": 12, "Ba 5d": 8, "the rest": 2}, "shares_of_the_lowest_empty_state_percent": {"Sr 4d": 34, "P 3p": 28, "As 4s": 2, "Ba 5d": 1, "the rest": 35}}, "ground_state": {"method": "r²SCAN+rVV10", "program": "our DFT code", "energy_above_hull_meV_per_atom": 81, "magnetic_order": "none"}, "notes_on_the_results": {"notes": ["The highest energy at which Ba 5p holds most of the states is −12.70 eV, and the next band begins 1.20 eV above that.", "The remaining notes are on the crystal's structure and ground state.", "At its size, the gap in r²SCAN+rVV10 is typically 20 to 40% too narrow, by our tests, and can be under half the real one."]}, "run_times": {"this_property": ["Our DFT code, r²SCAN+rVV10 single point with density of states, 2 runs (12 atoms, 80 k-points, 576-point k-mesh for the density of states): 26 to 40 s each on 16 vCPUs.", "Of these, the runs added for the analysis of the shells (methods run: r²SCAN+rVV10) used 6.9 vCPU-minutes.", "Of these, the runs added for the analysis of the band edges (methods run: r²SCAN+rVV10) used 11 vCPU-minutes.", "A calculation may also rest on runs that weren't added for it."]}}